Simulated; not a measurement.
{"formula": "Sc", "space_group": "P6_3/mmc", "property": "the thermal expansion, the Grüneisen parameter, and the volume and bulk modulus when warm", "method": {"name": "quasi-harmonic phonons, starting from the crystal as relaxed in r²SCAN", "program": "The DFT code; the learned potential PET-OMAD; the learned potential PET-MAD; the learned potential PET-OMat", "settings": {"functional": "PBEsol", "axes": false}, "run_in": "PBEsol", "by_quantity": ["bulk modulus: PBEsol, Reuss's bound at 300 K, on the crystal relaxed again in that", "Grüneisen parameter: PBEsol, quasi-harmonic to first order, at 300 K, on the crystal relaxed again in that", "heat capacity: PBEsol, quasi-harmonic to first order, at constant pressure, with the electrons' part, if any, at 300 K, on the crystal relaxed again in that", "linear thermal expansion: PBEsol, quasi-harmonic to first order, at 300 K, on the crystal relaxed again in that; a mean over directions", "mean linear thermal expansion: PBEsol, quasi-harmonic to first order, on the crystal relaxed again in that; a mean over directions"], "in_general": "Phonons at a few wavevectors are calculated with the crystal pulled and pushed, after relaxing it in the chosen functional. Grüneisen's relation gives the expansion, at the volume of 0 K. Further anharmonicity and magnetic disorder are left out. For 50 simple crystals at 300 K, PBEsol and r²SCAN were typically 5–10% off measurement, and one time in ten a quarter off (Adachi, 2009; Corruccini and Gniewek, 1961; others). The DFT code gives the forces and stresses. Our own scripts take the compliance and the phonons by finite differences, and sum over the modes. Learned potentials, on structures that they relaxed, usually guide the choice of wavevectors and swelling.", "caveats": ["Learned potentials only chose its wavevectors and screened its stability.", "This first-order formula was chosen here over the full quasi-harmonic one because it matched measured expansions better, and this crystal may have been among those compared."]}, "caution": "Some of these results are doubtful; see the notes after them.", "values": {"mean_linear_thermal_expansion_at_300_K_by_PBEsol_in_10⁻⁶/K": 9.1, "mean_linear_thermal_expansion_from_300_to_1000_K_by_PBEsol_in_10⁻⁶/K": 10.1, "mean_Grüneisen_parameter_at_300_K_by_PBEsol": 0.88, "thermal_pressure_coefficient_at_300_K_by_PBEsol_in_MPa/K": 1.54, "Reuss_bulk_modulus_at_300_K_by_PBEsol_in_GPa": "55.3 (and 56.6 at 0 K without vibrations)", "heat_capacity_at_constant_pressure_at_300_K_by_PBEsol_in_J/(K·mol_of_atoms)": 25.2, "volume_at_300_K_with_vibrations_by_PBEsol_in_Å³_per_atom": "23.85 (and 23.64 without them)", "mean_linear_thermal_expansion_at_300_K_in_the_full_quasi-harmonic_approximation_by_PBEsol_in_10⁻⁶/K": 9.4, "share_of_the_positive_part_of_the_expansion_at_300_K_that_modes_with_a_negative_Grüneisen_parameter_cancel_by_PBEsol_in_%": 0}, "structure": {"cell": {"a": 3.287, "c": 5.333}, "sites": [["Sc", "2c", "1/3", "2/3", 0.25]], "relaxed_in": "r²SCAN", "starting_structure": "a measured one from the Crystallography Open Database"}, "notes_on_the_results": {"notes": ["Thermal expansion, quasi-harmonic to first order, in the DFT code with PBEsol, after relaxing the crystal again in that method, to 23.64 Å³ per atom. There it has lost its moments, so these are the phonons of another electronic state. The phonons are frozen waves at 4 special wavevectors, in supercells of up to 8 atoms, with the crystal pulled and pushed by up to 0.8%. The wavevectors were chosen by the learned potentials PET-OMAD and PET-MAD, which give 8.2 and 3.1 × 10⁻⁶/K for the mean coefficient, on structures that the potentials relaxed and DFT didn't. In our tests such a set typically missed a denser one's mean coefficient by 1%, and one time in ten by 4%.", "At 300 K the mean linear coefficient is 9.1 × 10⁻⁶/K. The mean coefficient is 5.7 at 100 K, 8.3 at 200 K, 9.5 at 400 K, 9.8 at 500 K, 10.2 at 700 K, 10.8 at 1000 K and 11.3 at 1300 K, and averages 10.1 from 300 to 1000 K. The modes and the stiffness are kept as at 0 K, so a real crystal's coefficient usually rises further when hot.", "At 300 K the coefficient is the mean Grüneisen parameter, 0.88, times the heat capacity, 1.75 J/(K cm³), over three times the bulk modulus, 56.1 GPa by Reuss's bound, all at the volume that zero-point motion gives at 0 K. The first two multiply to the thermal pressure coefficient, by which the pressure rises at fixed volume: 1.54 MPa/K. The full quasi-harmonic approximation, which lets the crystal soften as it swells and here, as a simplification, takes each frequency as a straight line in the strain, gives 9.4 × 10⁻⁶/K, which is no surer.", "The lowest third of the modes, at 110 cm⁻¹ on average, have a Grüneisen parameter of 0.42, and add 1.4 × 10⁻⁶/K to the mean coefficient. For the middle third (167 cm⁻¹) those are 0.93 and 3.0, and for the highest (204 cm⁻¹) 1.31 and 4.2. In our test, a finer set of wavevectors typically moved such a parameter by under 0.1, but by up to 0.4, and a frequency by up to 6%. The electrons add 0.5 × 10⁻⁶/K to the mean coefficient. No mode at these wavevectors has a negative Grüneisen parameter.", "Zero-point motion changes the static crystal's volume by +0.35%, and warming to 300 K by a further +0.55%, which makes 23.85 Å³ per atom. That takes the bulk modulus from the static crystal's 56.6 GPa to 55.3. The heat capacity at 300 K is 25.0 J/(K·mol of atoms) at constant volume, and 25.2 at constant pressure. Of each, 1.3 is the electrons'.", "The calculated modes' frequencies follow, in cm⁻¹ at the volume of 0 K, with each one's Grüneisen parameter under an even pressure in brackets. At q = (0, 0, 1/4), which stands for 6.2% of the zone: 2 × 51 (0.42), 90 (1.17), 2 × 126 (0.33), 208 (1.51). At q = (1/4, 0, 1/4), which stands for 37.5% of the zone: 96 (0.45), 101 (0.56), 160 (0.60), 162 (1.29), 172 (0.91), 210 (1.42). At q = (1/2, 0, 1/4), which stands for 18.8% of the zone: 125 (0.28), 132 (0.49), 172 (0.97), 193 (0.78), 199 (1.63), 219 (1.46). At q = (1/4, 1/4, 1/4), which stands for 37.5% of the zone: 116 (0.08), 139 (0.68), 180 (1.06), 185 (0.84), 201 (1.42), 213 (1.39). Here q is in the reciprocal axes of the conventional cell.", "In DFT the crystal is stable at the wavevectors that were calculated, near the volume that zero-point motion gives it, and hasn't been tested elsewhere. The electrons are smeared by 0.25 eV, which can hide an instability that comes from states near the Fermi level. The crystal is stable throughout the zone in the learned potentials PET-OMAD, PET-MAD and PET-OMat, on structures that the potentials relaxed and DFT didn't. Left out are defects, melting and other changes of phase, and any anharmonicity beyond the modes' shift with strain. In our test the first-order coefficient in plain PBEsol was 12% too low for Ti, and 14% for Cu."], "on_the_method": {"caveats": ["The crystal is stable throughout the zone in the learned potentials PET-OMAD, PET-MAD and PET-OMat, on structures that the potentials relaxed and DFT didn't. Left out are defects, melting and other changes of phase, and any anharmonicity beyond the modes' shift with strain. In our test the first-order coefficient in plain PBEsol was 12% too low for Ti, and 14% for Cu.", "The wavevectors were chosen by the learned potentials PET-OMAD and PET-MAD, which give 8.2 and 3.1 × 10⁻⁶/K for the mean coefficient, on structures that the potentials relaxed and DFT didn't. In our tests such a set typically missed a denser one's mean coefficient by 1%, and one time in ten by 4%.", "For the middle third (167 cm⁻¹) those are 0.93 and 3.0, and for the highest (204 cm⁻¹) 1.31 and 4.2. In our test, a finer set of wavevectors typically moved such a parameter by under 0.1, but by up to 0.4, and a frequency by up to 6%."]}}, "run_times": {"this_calculation": ["PBEsol single point, 21 runs: from 2 s (2 atoms, 245 k-points, spin-polarised) to 27 s (8 atoms, 168 k-points, 526 eV cutoff) on 4 vCPUs, summing to 5.0 min.", "PBEsol relaxation, 5 runs (2 atoms): from 7 s (5,200 k-points, 3 steps) to 18 s (2,250 k-points, spin-polarised, 5 steps) on 4 vCPUs (AMD EPYC), summing to 63 s.", "The learned potential PET-OMAD, relaxation, and quasi-harmonic phonons in supercells (2-atom unit cell): 11 s on 4 vCPUs (AMD EPYC).", "The learned potential PET-MAD, relaxation, and quasi-harmonic phonons in supercells (2-atom unit cell): 16 s on 4 vCPUs (AMD EPYC).", "The learned potential PET-OMat, relaxation, and quasi-harmonic phonons in supercells (2-atom unit cell): 12 s on 4 vCPUs (AMD EPYC).", "Together these used 27 vCPU-minutes."]}}